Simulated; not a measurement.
{"series": "Gases in amorphous CaMgSi₂O₆", "what_changes": "the gas", "about": "These values are gathered from the members' own records, and the series may have further members that aren't given here. A pair of members is compared in the methods that have both. The methods disagree on it if two put it in opposite orders, each by more than any stated margin, and it's otherwise too close to tell if one is within that margin. Signs are counted likewise. A percentage is null where the mean size is within the margin. Agreement between methods doesn't show that they're right.", "quantities": [{"quantity": "the energy of solution at the lowest site, above the free gas, in eV", "methods_and_checks": ["Plane-wave PAW DFT in VASP 6.6.1, at Γ, as medians over up to five periodic amorphous cells of about 100 to 150 atoms, each with one whole, neutral molecule or atom of the gas. The cells were quenched by a learned potential, or built by bond switching with an assumed chemistry, and then relaxed by DFT. A learned potential proposed the sites and paths, with N₂ standing in for O₂ and NO, and r²SCAN+rVV10 converged those that decide. The other methods are single points at its structures, and r²SCAN alone lacks long-range dispersion. There is no zero-point or thermal term. Only the whole gas is followed. One that reacts with a film may be held more tightly, or pass through in another form, which these values leave out. r²SCAN+rVV10's medians, with zero-point energy, were compared with measurements by marks that were set beforehand. For He, Ne, H₂, O₂, Ar and N₂ in plain, melt-quenched amorphous SiO₂ they're 0.07 eV from silica glass's heats of solution on average, and five bind too strongly. That passes the mark of 0.1 eV, but is 64% of their mean size, so it shows little more than that they're small. SiO₂ of ordinary density that was built by bond switching does the same. No other member was checked."], "members": [{"member": "He", "note": "In 5 of 5 cells, r²SCAN+rVV10 gives 0.08, 0.10, 0.04, 0.01 and -0.05.", "r²SCAN+rVV10": 0.04, "rev-vdW-DF2": 0.07, "PBE0-D3(BJ)": 0.05, "r²SCAN": 0.09}, {"member": "Ar", "note": "In 5 of 5 cells, r²SCAN+rVV10 gives 0.65, 0.73, 0.65, 0.28 and -0.19.", "r²SCAN+rVV10": 0.65, "rev-vdW-DF2": 0.78, "PBE0-D3(BJ)": 0.67, "r²SCAN": 0.92}, {"member": "H₂", "note": "In 5 of 5 cells, r²SCAN+rVV10 gives 0.01, 0.00, -0.05, -0.08 and -0.21.", "r²SCAN+rVV10": -0.05, "rev-vdW-DF2": 0.01, "PBE0-D3(BJ)": -0.06, "r²SCAN": 0.07}, {"member": "H₂O", "note": "In 5 of 5 cells, r²SCAN+rVV10 gives -1.28, -1.08, -1.07, -1.43 and -1.33. Doubts: the gas sometimes reacted with the film in the learned potential.", "r²SCAN+rVV10": -1.28, "rev-vdW-DF2": -1.19, "PBE0-D3(BJ)": -1.18, "r²SCAN": -1.03}, {"member": "N₂", "note": "In 5 of 5 cells, r²SCAN+rVV10 gives 0.61, 0.53, 0.49, 0.13 and -0.39.", "r²SCAN+rVV10": 0.49, "rev-vdW-DF2": 0.68, "PBE0-D3(BJ)": 0.6, "r²SCAN": 0.79}, {"member": "O₂", "note": "In 5 of 5 cells, r²SCAN+rVV10 gives 0.29, 0.33, 0.23, -0.08 and -0.34.", "r²SCAN+rVV10": 0.23, "rev-vdW-DF2": 0.42, "PBE0-D3(BJ)": 0.49, "r²SCAN": 0.52}], "agreement": {"margin": 0.05, "all methods but r²SCAN": {"on_each_member's_sign": {"agree": 4, "disagree": 0, "too_close_to_tell": 2}, "on_each_pair's_order": {"agree": 15, "disagree": 0}}, "all methods": {"on_each_member's_sign": {"agree": 4, "disagree": 1, "too_close_to_tell": 1}, "on_each_pair's_order": {"agree": 14, "disagree": 0, "too_close_to_tell": 1}}, "rev-vdW-DF2 against r²SCAN+rVV10": {"on_each_member's_sign": {"agree": 4, "disagree": 0, "too_close_to_tell": 2}, "on_each_pair's_order": {"agree": 15, "disagree": 0}, "mean_difference": 0.115, "mean_absolute_difference_as_percent_of_the_mean_size": 25.2, "mean_absolute_difference_in_changes_between_members_as_percent_of_their_mean_size": 10.7}, "PBE0-D3(BJ) against r²SCAN+rVV10": {"on_each_member's_sign": {"agree": 4, "disagree": 0, "too_close_to_tell": 2}, "on_each_pair's_order": {"agree": 15, "disagree": 0}, "mean_difference": 0.0817, "mean_absolute_difference_as_percent_of_the_mean_size": 18.6, "mean_absolute_difference_in_changes_between_members_as_percent_of_their_mean_size": 15.1}, "r²SCAN against r²SCAN+rVV10": {"on_each_member's_sign": {"agree": 4, "disagree": 0, "too_close_to_tell": 2}, "on_each_pair's_order": {"agree": 14, "disagree": 0, "too_close_to_tell": 1}, "mean_difference": 0.213, "mean_absolute_difference_as_percent_of_the_mean_size": 46.7, "mean_absolute_difference_in_changes_between_members_as_percent_of_their_mean_size": 15.5}}}, {"quantity": "the barrier to permeation, which is the highest energy on the lowest endless path minus the free gas's, in eV", "methods_and_checks": ["Plane-wave PAW DFT in VASP 6.6.1, at Γ, as medians over up to five periodic amorphous cells of about 100 to 150 atoms, each with one whole, neutral molecule or atom of the gas. The cells were quenched by a learned potential, or built by bond switching with an assumed chemistry, and then relaxed by DFT. A learned potential proposed the sites and paths, with N₂ standing in for O₂ and NO, and r²SCAN+rVV10 converged those that decide. The other methods are single points at its structures, and r²SCAN alone lacks long-range dispersion. There is no zero-point or thermal term. Only the whole gas is followed. One that reacts with a film may be held more tightly, or pass through in another form, which these values leave out. r²SCAN+rVV10's medians, with zero-point energy, were compared with measurements by marks that were set beforehand. Plain, melt-quenched amorphous SiO₂ passes, against silica glass. For He, Ne, H₂, O₂, Ar and N₂ the barriers to diffusion are off by 0.11 eV (14%) on average, and the permeabilities, at 200 to 1,000 °C, by a factor of 5. With Kr too, the permeabilities' activation energies are off by 0.16 eV (19%). Ar's barriers are too high, and O₂'s and N₂'s too low. SiO₂ of ordinary density that was built by bond switching is too open: its permeabilities are about 30 times too high, and their activation energies just miss their mark of 25%. A looser set of four barriers to diffusion, whose real films may differ from these cells, is off by 44%, and misses its mark of 35%. He's in amorphous ZrSiO₄ is within 1%, and water's is too low by under 10% in SiO₂ and by about a quarter in porous SiCOH, but H₂'s in hydrogenated carbon is six times too high. Against membranes that probably have pores or defects, with no mark, the activation energies of He and H₂ in SiC:H are six to eight times too high, and in the most methylated SiCOH, He's is about 20% too high and CO₂'s a third of the measured one. So a deposited film may pass a gas far more easily than these cells do. No other member was checked."], "members": [{"member": "He", "note": "In 5 of 5 cells, r²SCAN+rVV10 gives 0.87, 1.05, 0.65, 0.83 and 0.87. Doubts: a relaxation failed; a cell's highest top wasn't reached.", "r²SCAN+rVV10": 0.87, "rev-vdW-DF2": 0.88, "PBE0-D3(BJ)": 0.86, "r²SCAN": 0.92}, {"member": "Ar", "note": "In 5 of 5 cells, r²SCAN+rVV10 gives 3.38, 3.46, 2.06, 2.20 and 2.41. Doubts: a lower path may have been missed.", "r²SCAN+rVV10": 2.41, "rev-vdW-DF2": 2.45, "PBE0-D3(BJ)": 2.44, "r²SCAN": 2.66}, {"member": "H₂", "note": "In 5 of 5 cells, r²SCAN+rVV10 gives 0.98, 1.38, 0.79, 0.78 and 0.95. Doubts: a lower path may have been missed; a cell's value may be too low.", "r²SCAN+rVV10": 0.95, "rev-vdW-DF2": 1.05, "PBE0-D3(BJ)": 0.84, "r²SCAN": 1.04}, {"member": "H₂O", "note": "In 5 of 5 cells, r²SCAN+rVV10 gives 0.69, 1.32, 0.28, 0.29 and 0.23. Doubts: the gas sometimes reacted with the film in DFT; in DFT the gas reacts on its path; a lower path may have been missed; a cell's value may be too low.", "r²SCAN+rVV10": 0.29, "rev-vdW-DF2": 0.53, "PBE0-D3(BJ)": 0.38, "r²SCAN": 0.52}, {"member": "N₂", "note": "In 5 of 5 cells, r²SCAN+rVV10 gives 2.91, 3.25, 1.92, 1.92 and 1.64. Doubts: a lower path may have been missed.", "r²SCAN+rVV10": 1.92, "rev-vdW-DF2": 2.11, "PBE0-D3(BJ)": 2.02, "r²SCAN": 2.22}, {"member": "O₂", "note": "In 5 of 5 cells, r²SCAN+rVV10 gives 2.30, 2.76, 1.51, 1.50 and 1.24. Doubts: a lower path may have been missed; a relaxation failed; a cell's value may be too low.", "r²SCAN+rVV10": 1.51, "rev-vdW-DF2": 1.68, "PBE0-D3(BJ)": 1.87, "r²SCAN": 1.8}], "agreement": {"margin": 0.05, "all methods but r²SCAN": {"on_each_member's_sign": {"agree": 6, "disagree": 0}, "on_each_pair's_order": {"agree": 14, "disagree": 0, "too_close_to_tell": 1}}, "all methods": {"on_each_member's_sign": {"agree": 6, "disagree": 0}, "on_each_pair's_order": {"agree": 14, "disagree": 0, "too_close_to_tell": 1}}, "rev-vdW-DF2 against r²SCAN+rVV10": {"on_each_member's_sign": {"agree": 6, "disagree": 0}, "on_each_pair's_order": {"agree": 15, "disagree": 0}, "mean_difference": 0.125, "mean_absolute_difference_as_percent_of_the_mean_size": 9.4, "mean_absolute_difference_in_changes_between_members_as_percent_of_their_mean_size": 11.7}, "PBE0-D3(BJ) against r²SCAN+rVV10": {"on_each_member's_sign": {"agree": 6, "disagree": 0}, "on_each_pair's_order": {"agree": 14, "disagree": 0, "too_close_to_tell": 1}, "mean_difference": 0.0767, "mean_absolute_difference_as_percent_of_the_mean_size": 8.8, "mean_absolute_difference_in_changes_between_members_as_percent_of_their_mean_size": 19.1}, "r²SCAN against r²SCAN+rVV10": {"on_each_member's_sign": {"agree": 6, "disagree": 0}, "on_each_pair's_order": {"agree": 15, "disagree": 0}, "mean_difference": 0.202, "mean_absolute_difference_as_percent_of_the_mean_size": 15.2, "mean_absolute_difference_in_changes_between_members_as_percent_of_their_mean_size": 13.1}}}, {"quantity": "the barrier to diffusion, which is the highest energy on the lowest endless path minus the lowest site's, in eV", "methods_and_checks": ["Plane-wave PAW DFT in VASP 6.6.1, at Γ, as medians over up to five periodic amorphous cells of about 100 to 150 atoms, each with one whole, neutral molecule or atom of the gas. The cells were quenched by a learned potential, or built by bond switching with an assumed chemistry, and then relaxed by DFT. A learned potential proposed the sites and paths, with N₂ standing in for O₂ and NO, and r²SCAN+rVV10 converged those that decide. The other methods are single points at its structures, and r²SCAN alone lacks long-range dispersion. There is no zero-point or thermal term. Only the whole gas is followed. One that reacts with a film may be held more tightly, or pass through in another form, which these values leave out. r²SCAN+rVV10's medians, with zero-point energy, were compared with measurements by marks that were set beforehand. Plain, melt-quenched amorphous SiO₂ passes, against silica glass. For He, Ne, H₂, O₂, Ar and N₂ the barriers to diffusion are off by 0.11 eV (14%) on average, and the permeabilities, at 200 to 1,000 °C, by a factor of 5. With Kr too, the permeabilities' activation energies are off by 0.16 eV (19%). Ar's barriers are too high, and O₂'s and N₂'s too low. SiO₂ of ordinary density that was built by bond switching is too open: its permeabilities are about 30 times too high, and their activation energies just miss their mark of 25%. A looser set of four barriers to diffusion, whose real films may differ from these cells, is off by 44%, and misses its mark of 35%. He's in amorphous ZrSiO₄ is within 1%, and water's is too low by under 10% in SiO₂ and by about a quarter in porous SiCOH, but H₂'s in hydrogenated carbon is six times too high. Against membranes that probably have pores or defects, with no mark, the activation energies of He and H₂ in SiC:H are six to eight times too high, and in the most methylated SiCOH, He's is about 20% too high and CO₂'s a third of the measured one. So a deposited film may pass a gas far more easily than these cells do. No other member was checked."], "members": [{"member": "He", "note": "In 5 of 5 cells, r²SCAN+rVV10 gives 0.80, 0.96, 0.62, 0.81 and 0.91. Doubts: a relaxation failed; a cell's highest top wasn't reached.", "r²SCAN+rVV10": 0.81, "rev-vdW-DF2": 0.85, "PBE0-D3(BJ)": 0.82, "r²SCAN": 0.81}, {"member": "Ar", "note": "In 5 of 5 cells, r²SCAN+rVV10 gives 2.73, 2.73, 1.41, 1.91 and 2.60. Doubts: a lower path may have been missed.", "r²SCAN+rVV10": 2.6, "rev-vdW-DF2": 2.52, "PBE0-D3(BJ)": 2.57, "r²SCAN": 2.61}, {"member": "H₂", "note": "In 5 of 5 cells, r²SCAN+rVV10 gives 0.97, 1.38, 0.84, 0.86 and 1.15. Doubts: a lower path may have been missed; a cell's value may be too low.", "r²SCAN+rVV10": 0.97, "rev-vdW-DF2": 1.09, "PBE0-D3(BJ)": 0.95, "r²SCAN": 0.95}, {"member": "H₂O", "note": "In 5 of 5 cells, r²SCAN+rVV10 gives 1.97, 2.40, 1.34, 1.71 and 1.56. Doubts: the gas sometimes reacted with the film in DFT; in DFT the gas reacts on its path; a lower path may have been missed; a cell's value may be too low.", "r²SCAN+rVV10": 1.71, "rev-vdW-DF2": 1.72, "PBE0-D3(BJ)": 1.71, "r²SCAN": 1.72}, {"member": "N₂", "note": "In 5 of 5 cells, r²SCAN+rVV10 gives 2.30, 2.72, 1.43, 1.79 and 2.03. Doubts: a lower path may have been missed.", "r²SCAN+rVV10": 2.03, "rev-vdW-DF2": 2.07, "PBE0-D3(BJ)": 2.13, "r²SCAN": 2.05}, {"member": "O₂", "note": "In 5 of 5 cells, r²SCAN+rVV10 gives 2.01, 2.43, 1.28, 1.58 and 1.58. Doubts: a lower path may have been missed; a relaxation failed; a cell's value may be too low.", "r²SCAN+rVV10": 1.58, "rev-vdW-DF2": 1.64, "PBE0-D3(BJ)": 1.71, "r²SCAN": 1.6}], "agreement": {"margin": 0.05, "all methods but r²SCAN": {"on_each_member's_sign": {"agree": 6, "disagree": 0}, "on_each_pair's_order": {"agree": 14, "disagree": 0, "too_close_to_tell": 1}}, "all methods": {"on_each_member's_sign": {"agree": 6, "disagree": 0}, "on_each_pair's_order": {"agree": 14, "disagree": 0, "too_close_to_tell": 1}}, "rev-vdW-DF2 against r²SCAN+rVV10": {"on_each_member's_sign": {"agree": 6, "disagree": 0}, "on_each_pair's_order": {"agree": 15, "disagree": 0}, "mean_difference": 0.0317, "mean_absolute_difference_as_percent_of_the_mean_size": 3.6, "mean_absolute_difference_in_changes_between_members_as_percent_of_their_mean_size": 9.4}, "PBE0-D3(BJ) against r²SCAN+rVV10": {"on_each_member's_sign": {"agree": 6, "disagree": 0}, "on_each_pair's_order": {"agree": 14, "disagree": 0, "too_close_to_tell": 1}, "mean_difference": 0.0317, "mean_absolute_difference_as_percent_of_the_mean_size": 3.0, "mean_absolute_difference_in_changes_between_members_as_percent_of_their_mean_size": 9.5}, "r²SCAN against r²SCAN+rVV10": {"on_each_member's_sign": {"agree": 6, "disagree": 0}, "on_each_pair's_order": {"agree": 15, "disagree": 0}, "mean_difference": 0.00667, "mean_absolute_difference_as_percent_of_the_mean_size": 0.8, "mean_absolute_difference_in_changes_between_members_as_percent_of_their_mean_size": 2.1}}}]}